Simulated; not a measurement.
{"formula": "TlBa2Cr2F11", "space_group": "I4/mmm", "property": "magnetocrystalline anisotropy and orbital moments", "method": {"name": "r²SCAN with spin–orbit coupling, in the projected form, by second variation", "program": "dft", "known_error": "On insulators with first-row d³ or high-spin d⁵ ions in our tests, it missed the measured anisotropy by up to 0.35 meV per magnetic atom. On eight of those in the DFT code, second variation missed by up to 0.13 meV, which was half of that crystal's measured value, and gave the wrong sign for one with a tiny anisotropy. r²SCAN has no unique form for spins that can tilt. On 60 random magnets with small cells, in the DFT code but with older PAW data and coarser k-meshes, the spin–orbit part in its multicollinear form, which we trust less, differed from the projected form's by a median of 21%, and had the other sign for 6. In the projected form, second variation came within 10% of self-consistent runs for 56 of the 58 of those that had both."}, "notes": ["Spin–orbit coupling is added to the collinear state by second variation. In r²SCAN the spin moments within atomic spheres are Cr ±2.36 μB. This calculation leaves out the U, so its moments and gap differ from the ground state's. Without spin–orbit coupling, and on a rough k-mesh, the gap is about 3.7 eV.", "The anisotropy is for 0 K, and includes the dipolar energy. We haven't tested the orbital moments against measurements.", "The remaining notes are on the crystal's structure and ground state.", "In our tests on five chlorides and bromides, the gap in r²SCAN with a U was up to 1.5 eV too narrow. We have tested no fluoride, whose gap may be several eV too narrow.", "r²SCAN+U can choose the wrong magnetic order, or give one to a crystal that really has none."], "caution": "Some of these results are doubtful; see the notes after them.", "structure": {"cell": {"a": 5.916, "c": 15.27}, "sites": [["Tl", "2a", 0, 0, 0], ["Ba", "4d", 0, 0.5, 0.25], ["Cr", "4e", 0, 0, 0.376], ["F", "2b", 0, 0, 0.5], ["F", "4e", 0, 0, 0.2513], ["F", "16m", 0.228, 0.228, 0.3682]], "relaxed_in": "r²SCAN+U (U = 1 eV on Cr)", "starting_structure": "a calculated one, made by putting other elements into a structure from the Materials Project or the Crystallography Open Database and relaxing it with the learned potential PET-OMat"}, "values": {"anisotropy_constant_MJ_per_m3": -0.033, "anisotropy_energy_meV_per_magnetic_atom": -0.027, "easy_plane_at_right_angles_to": "c", "direction_is_clear_of_the_known_error": false, "orbital_moments_μB": {"spins along c": {"Cr": -0.024}, "spins along a": {"Cr": -0.024}}}, "ground_state": {"method": "r²SCAN+U", "program": "dft", "energy_above_hull_meV_per_atom": 10, "magnetic_order": "antiferromagnetic"}, "notes_on_the_results": {"notes": ["In the calculated order, spins are opposed in all of the Cr–Cr pairs at 3.79 Å. The real crystal's pattern can be another.", "The spins come out lying in the plane at right angles to c. Along c they cost 0.0271 meV per magnetic atom more, so K = −0.0325 MJ/m³, to within about 0.0001 from the k-points and their smearing. K is less than semilocal functionals usually miss by in an insulator, so which direction is easier isn't settled.", "In meV per magnetic atom, the energy along a less that along c is made of −0.0077 from spin–orbit coupling in second variation and −0.0194 from the dipolar fields between the atoms (without a sample's shape). Half the change in each element's spin–orbit energy is Tl −0.0022, Ba −0.0007, Cr −0.0057, F +0.0006. That splits what two elements cause together equally between them, and would add up to the first part if second order were exact.", "Orbital moments are means over a site's atoms, projected on orthogonalised (Löwdin) atomic orbitals, in second variation, and positive where parallel to the atom's spin.", "The dipolar part is summed over the spin density of the run without spin–orbit coupling. It leaves out each atom's field on itself, taking an atom to be all the points that lie nearest to it. With touching spheres as the atoms, it would be −0.0201 meV per magnetic atom, in place of −0.0194.", "In its projected form, r²SCAN sees the spin density only along the direction that is being tested, so a tilt of the spins away from that direction has no exchange field.", "The finest k-mesh has 256 points, with a smearing of 0.05 eV. The directions are compared by their free energies at that smearing. The PAW data and the cutoff, of 627 eV, are the defaults of the DFT code."]}, "run_times": {"this_property": ["r²SCAN single point (16 atoms, 32 k-points, spin-polarised): 22 s on 4 vCPUs (Intel Xeon).", "NumPy and SciPy, dipolar sum over the spin density: 17 s on 4 vCPUs (Intel Xeon).", "r²SCAN single point with force-theorem magnetic anisotropy, continued from the converged state, 2 runs (16 atoms, 32 k-points, spin-polarised): 60 s and 2.7 min (256-point k-mesh for the non-self-consistent bands) on 4 vCPUs (Intel Xeon).", "Together these used 17 vCPU-minutes."]}}